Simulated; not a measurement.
{"formula": "CsPbCl3", "space_group": "Pm-3m", "property": "orbital make-up of the electronic states", "method": {"name": "r²SCAN+rVV10, with Löwdin's projections of the states", "program": "our DFT code", "known_error": "In our tests on 61 crystals, our DFT code and VASP agreed within 0.05 eV on a centre and 1 point on a share nine times in ten, but another choice of orbitals often changes a share by 10 to 60% of itself, and typically moves a centre by 0.1 eV, or by 0.3 for an early metal's d and 0.7 for a metal's p."}, "notes": ["Our DFT code projects the states on free atoms' orbitals, made orthogonal by Löwdin's method, and our own script averages over energy, so counts and shares are approximate.", "A shell's centre is the mean energy of the middle 80% of its filled states, over all its element's atoms, and its marks are the means around their 10% and 90% points. Its count includes its share of the bonds, so a formally empty shell has one too.", "Energies are from the valence-band top, and states are counted down to −17 eV. A shell may have gaps between its marks, so its centre is a mean and needn't be a level. Weight in a distant band can pull a mark far out, and the centre too.", "The shares of the highest filled and the lowest empty state are means over any states that are degenerate with them. Those within 0.3 eV can differ, since a flatter band nearby can outweigh that state.", "The rest of the states lies in shells that aren't named, such as most elements' outer s, or in no orbital, as between the atoms. Most metals' empty p shells aren't projected on, so their neighbours' counts and shares take in part of that weight.", "The empty d shell of Cs isn't projected on, so the other atoms' shares take in part of that weight.", "These states are calculated without spin–orbit coupling, which would split Cs 5p and Pb 6p, and could mix or swap the make-up of the band edges.", "The remaining notes are on the crystal's structure and ground state.", "A real form can lie above another if it is made at high pressure or temperature. DFT can also misrank two forms, as r²SCAN puts rutile above anatase, and hcp Co above bcc.", "Without spin–orbit coupling, the gap in r²SCAN+rVV10 of a halide of Tl or Pb is typically about 10% too narrow.", "With spin–orbit coupling a gap in r²SCAN+rVV10 is usually too narrow, so it needn't be nearer the real one than the gap without."], "caution": "The crystal's structure or ground state is in some doubt; see the notes after the results.", "structure": {"cell": {"a": 5.627}, "sites": [["Cs", "1a", 0, 0, 0], ["Pb", "1b", 0.5, 0.5, 0.5], ["Cl", "3c", 0, 0.5, 0.5]], "relaxed_in": "r²SCAN+rVV10", "starting_structure": "a calculated one from the Materials Project"}, "values": {"filled_shells": {"Cs 5p": {"electrons_per_atom": 6.0, "centre_eV": -8.39, "lower_mark_eV": -8.4, "upper_mark_eV": -8.3}, "Pb 6s": {"electrons_per_atom": 1.9, "centre_eV": -6.92, "lower_mark_eV": -9.7, "upper_mark_eV": -1.4}, "Pb 6p": {"electrons_per_atom": 1.3, "centre_eV": null, "lower_mark_eV": null, "upper_mark_eV": -2.7}, "Cl 3p": {"electrons_per_atom": 5.6, "centre_eV": -3.05, "lower_mark_eV": -4.5, "upper_mark_eV": -2.3}}, "shares_within_0.3_eV_of_the_valence_band_top_percent": {"Cl 3p": 62, "Pb 6s": 33, "Pb 6p": 4, "the rest": 1}, "shares_within_0.3_eV_of_the_conduction_band_bottom_percent": {"Pb 6p": 83, "Cl 3p": 2, "the rest": 14}, "shares_of_the_highest_filled_state_percent": {"Cl 3p": 65, "Pb 6s": 35}, "shares_of_the_lowest_empty_state_percent": {"Pb 6p": 86, "the rest": 14}}, "ground_state": {"method": "r²SCAN+rVV10", "program": "our DFT code", "energy_above_hull_meV_per_atom": 27, "magnetic_order": "none"}, "notes_on_the_results": {"notes": ["Part of Pb 6p lies far down, among the s bands, which pull its lower mark down to −15.4 eV, and can pull its centre too, which comes out at −6.10 eV, so neither is given as a value.", "The highest energy at which Cs 5p holds most of the states is −8.32 eV, with no empty range between that and the next filled states.", "The remaining notes are on the crystal's structure and ground state.", "Another structure of this formula, one built by analogy with a form of CsPbBr₃, in space group Pnma, lies 17 meV per atom below the crystal."]}, "run_times": {"this_property": ["Our DFT code, r²SCAN+rVV10 single point with density of states (5 atoms, 5×5×5 k-mesh, 10×10×10 k-mesh for the density of states): 11 s on 4 vCPUs (AMD EPYC)."]}}